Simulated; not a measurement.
{"formula": "Zn2Ge2AsP3", "space_group": "C2", "property": "point defect", "of": {"defect": "P vacancy", "site": ["P", "2b", 0, 0.7553, 0.5]}, "method": {"name": "DD-RSH-CAM supercell at one k-point, with the atoms held where r²SCAN left them after a search in PBEsol, and corrected for its size", "program": "VASP 6.6.1, with our DFT code for the band gap and the permittivities, and pydefect 0.10.1 for the correction", "known_error": "Seven anion vacancies' levels were 0.2 eV from measured ones on average."}, "notes": ["The remaining notes are on the crystal's structure and ground state.", "The gap in r²SCAN is typically 20 to 30% too narrow, by our tests."], "caution": "Some of these results are doubtful; see the notes after them.", "values": {"host_band_gap_eV": 1.8, "stable_charges": [1, 0, -1], "transition_levels": [{"charges": "+1/0", "above_valence_band_eV": 0.47, "below_conduction_band_eV": 1.32}, {"charges": "0/-1", "above_valence_band_eV": 0.69, "below_conduction_band_eV": 1.1}]}, "structure": {"cell": {"a": 12.142, "b": 5.493, "c": 5.511, "beta": 116.76}, "sites": [["Zn", "4c", 0.1291, 0, 0.8699], ["Ge", "4c", 0.1263, 0.5134, 0.381], ["As", "2a", 0, 0.2564, 0], ["P", "2b", 0, 0.7553, 0.5], ["P", "4c", 0.2501, 0.2594, 0.7441]], "relaxed_in": "r²SCAN", "starting_structure": "a calculated one from the Open Quantum Materials Database"}, "ground_state": {"method": "r²SCAN", "program": "our DFT code", "energy_above_hull_meV_per_atom": 4, "magnetic_order": "none"}, "notes_on_the_results": {"notes": ["Charges from +3 to −1 were calculated, in a supercell of 48 atoms whose images lie 10.2 Å apart. There, at one mean-value k-point, away from Γ, VASP relaxed 13 defect structures with PBEsol, and then, with r²SCAN, the best at each charge that the defect held. A relaxation stops, often at its first step in the second functional, once it is predicted to gain under 4 meV more in the first or 8 meV in the second, and that gain is counted. One that runs out of steps may have up to 50 meV left. The size correction (after Kumagai and Oba) uses a static permittivity of 12.6 to 13.0 by axis. Of two sites it is on the one that is lowest at a charge of +3, by 0.01 eV in PBEsol. Its other charges were started only there, and on another site its levels may differ.", "VASP then ran DD-RSH-CAM on three of the defect's structures and on the perfect cell, with the atoms held. Those are the states that were stable in r²SCAN or might become so, and the hybrid hasn't tested any other charge. The valence-band top is the perfect cell's highest level, moved by r²SCAN's step from its k-point to the true top, and the gap of 1.8 eV is DD-RSH-CAM's by our DFT code. DD-RSH-CAM's share of exact exchange falls from 100% at short range to 9% at long range, which is the inverse of the crystal's electronic permittivity, and is half way between at 0.4 Å.", "As the Fermi level rises through the gap, the defect's charge goes from +1 to 0, then −1. (+1/0) lies 0.47 eV above the valence-band top and 1.32 eV below the conduction-band bottom. (0/−1) lies 0.69 eV above the valence-band top and 1.10 eV below the conduction-band bottom.", "Counting from the valence-band top, the study from r²SCAN's energies, in HSE06's gap of 1.8 eV, has (+1/0) at 0.51 eV; (0/−1) at 0.79 eV. That puts (+1/0) 1.28 eV and (0/−1) 1.01 eV below HSE06's conduction-band bottom. Not all of that study's levels are settled.", "At a charge of +1, its 2 nearest Ge (at first 2.34 Å away) move about 0.2 Å inwards, and its 2 nearest Zn (at first 2.35 Å away) move about 0.3 Å outwards. At a charge of 0, with one unpaired electron and 56% of the atoms' spin on two Ge and two P, its 2 nearest Ge (at first 2.34 Å away) move about 0.3 Å inwards, and its 2 nearest Zn (at first 2.35 Å away) move about 0.25 Å outwards. At a charge of −1, its 2 nearest Ge (at first 2.34 Å away) move about 0.35 Å inwards, and its 2 nearest Zn (at first 2.35 Å away) move about 0.1 Å outwards.", "The charge 0 is stable by only 0.11 eV, which is within this method's error, so it may not be stable at all."]}, "run_times": {"this_property": ["Our DFT code, r²SCAN DFPT permittivity and Born charges with their ground state (8 atoms, 96 k-points, 384-point k-mesh for the density and further k-points of its own for the field's response): 55 s on 16 vCPUs (AMD EPYC).", "Our DFT code, RPA@r²SCAN dielectric matrix at one q-point with its ground state (8 atoms, 4 k-points, 685 empty bands, 150 eV screening cutoff): 14 s on 16 vCPUs (AMD EPYC).", "Our DFT code, DD-RSH-CAM single point (8 atoms, 5×5×5 k-mesh): 2.0 min on 16 vCPUs (AMD EPYC).", "Our DFT code, DD-RSH-CAM's screened stand-in single point with band energies (8 atoms, 5×5×5 k-mesh, bands at 4 k-points): 2.0 min on 16 vCPUs (AMD EPYC).", "Our DFT code, r²SCAN single point (8 atoms, 60 k-points): 5 s on 4 vCPUs (AMD EPYC 9R45).", "Our DFT code, HSE06 single point with band energies (8 atoms, 5×5×5 k-mesh, bands at 4 k-points): 97 s on 16 vCPUs (AMD EPYC).", "Our DFT code, r²SCAN single point with band energies (8 atoms, 128 k-points, bands at 4 k-points): 7 s on 4 vCPUs (AMD EPYC 9R45).", "Our DFT code, r²SCAN DFPT Γ-point phonons, permittivity and Born charges with their ground state (8 atoms, 96 k-points, 384-point k-mesh for the density and further k-points of its own for the field's response): 97 s on 16 vCPUs (AMD EPYC).", "pydefect, finite-size charge corrections, 14 runs: 2 to 3 s each on 4 vCPUs (AMD EPYC), summing to 31 s.", "Its runs, timed or not, include those on the perfect crystal, and the semilocal search for the defect's structures."]}}